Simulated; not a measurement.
{"film": "amorphous In–Ga–Zn oxide (In:Ga:Zn = 3:1:1)", "defect": "an oxygen vacancy", "series": "Oxygen vacancies in amorphous In–Ga–Zn oxide (In:Ga:Zn = 3:1:1), from site to site", "method": "Plane-wave PAW DFT in our DFT code, at the one k-point (¼, ¼, ¼) and at the film's own fixed lattice. r²SCAN found the structures, with the middle of a smooth cutoff at 330 eV in the searches and then at 540 eV. HSE06, DD-PBE0 and HISS are single points at those structures, at 510 eV. DD-PBE0 has 1/ε∞ = 0.26 of exact exchange, by the film's calculated ε∞, and HISS is a double range-separated hybrid. An even number of electrons was relaxed without spin, and then tested for a lower magnetic state in r²SCAN, but in the hybrids only at saddles with a narrow gap. \"HSE06, relaxed\" is no single point, but has each structure converged again in HSE06. At each charge DFT relaxed starting structures about the site, and for a full shell that stayed there a learned potential proposed more. The lowest form at the site was taken, which needn't be the lowest in the cell. Where hops were searched, it then settled, step by step, into any lower minimum that it reaches with its electrons kept, either over less than 0.2 eV or, if that minimum is no hop away, by a way no higher than its lowest hop. Values are for the settled form unless they say otherwise. A vacancy lies at that O site of the perfect film which is left over when all O are matched to those by the least movement, so it can move while trapped electrons stay on some of the same metals. An ionised one often settles at another site, and its main level then includes that move. Annealing, which wasn't done, would let an ionised one find lower sites and the glass close up further about it, and so raise its levels. A formation energy has the Fermi level at the conduction edge, counts O from ½O₂ and H from ½H₂ at rest, and has Kumagai and Oba's correction for a charge's images. A level (q/q′) is the Fermi level at which those charges tie. Levels are counted from the same method's conduction edge in the perfect cell, with its atoms at rest, so a negative one is in the gap and a positive one in the band. That edge is at Γ, from a 2×2×2 mesh. Electrons that spread over more than a quarter of the atoms are the band's, and give no value. Atoms' shares and charges, lengths and harmonic wavenumbers are r²SCAN's. A free energy adds the ideal gas and three modes for each atom that comes or goes, and no other change in the film's vibrations or edges. To see whether the glass itself had relaxed, each full shell's form was undone, with any missing O put back in the best of up to 25 holes. A form one hop away wasn't, and may include such a gain. It's the end of one of the lowest few hops, and others may end lower. In, Ga and Zn count as bonded to O within 2.65, 2.35 and 2.5 Å, and to H within 2.45, 2.2 and 2.25. A bond to O is broken or made if it passes that by 0.15 Å on both sides. Coordinates are in Å from the O, the vacant site, the H or the middle of two H.", "film's_making": "The film is modelled by 8 cubic, periodic and stoichiometric cells of 168 atoms, with no surface and no hydrogen of their own. A learned potential cooled each from a melt, at 10 K/ps from 1,900 to 700 K, at no pressure. r²SCAN relaxed the cells to zero pressure, though a cube keeps a shear stress of about 1 GPa, and aged them: it put a vacancy (neutral, and +2) or a proton at each O, or a hydride beside each metal atom, relaxed, undid that and relaxed again, and kept any form that was over 0.04 eV lower with no O–O or metal–metal bond. A wider search can still find lower ones. A sputtered or ALD film isn't made so, and its structure may differ.", "known_errors": "At 34 sites r²SCAN's search was repeated with twice the effort and another seed. Of their 60 forms, 49 kept their energy within 0.05 eV. Seven came out lower, by up to 0.4 eV (about 30% of r²SCAN's gap), and four higher, by up to 0.75. Forms in five compositions were relaxed again in cells eight times as large, in r²SCAN at the lower cutoff and with no new search. Some bare vacancies then gave their electrons to the band, and fell by 0.4 to 1.5 eV (30% of r²SCAN's gap or more), so the small cell can hold forms that a film wouldn't. They were all three neutral ones whose filled level lay within 0.3 eV of the conduction edge, three of 13 from there to 0.7, and seven of nine at +1 within 0.6, but none of 13 deeper forms. With electrons kept at the defect, 39 levels moved by 0.05 eV (root mean square; 4% of that gap), and 81 formation energies by 0.06, but 20 others, in which more than five atoms move over 0.5 Å, by 0.18 (15%). At the same structures, 16 r²SCAN levels differed in VASP by 0.04 eV, and 40 formation energies by 0.07 (root mean squares; 3 and 5% of the gap). From each method's conduction edge, 29 levels lay on average 0.57 eV higher in r²SCAN than in the RPA with G₀W₀'s edge, and 0.40 higher in HSE06 (19 and 14% of G₀W₀'s gap). DD-PBE0's and HISS's differed from the RPA's by 2 and 5% of it (root mean squares), though their gaps are 17% wider. Where the ionised vacancy barely stays at its site, how far it settles depends on the search. ", "lab_check": "We found no measured thermodynamic level or formation energy of this defect in an amorphous film, so those and their trends with composition are unchecked. In crystalline ZnO, each method makes the vacancy deep, with no stable +1 charge, as is observed. Its filled level's depth there was 32% (1.0 eV) less than its absorption peak's energy in HSE06, which misses our bar of 0.8 eV, and 9 to 11% less in DD-PBE0 and HISS. With no bar set, 53 neutral vacancies' filled levels in amorphous InGaZnO₄ were compared with the mean optical depths of states in two sorts of transistor, which were put down to vacancies only by comparison with DFT. On average HSE06's were 17 and 31% too shallow, DD-PBE0's 36 and 13% too deep, and HISS's within 15%. HSE06's gap of amorphous InGaZnO₄ is 21% under measured ones, and DD-PBE0's and HISS's are 8 to 9% over.", "cell": {"atoms": "In42 Ga14 Zn14 O98", "side_Å": 13.0, "film's_density_g/cm³": 6.27}, "site": "cell 3, site 154 (In4), an O that was chosen at random, apart from its cell's others", "that_O_in_the_perfect_film": {"its_metals_(and_how_many_O_each_has)": "In at 2.09 Å (5 O), In at 2.14 Å (6 O), In at 2.24 Å (6 O), In at 2.33 Å (6 O)", "Bader_charge_e": -1.28, "electron's_potential_energy_over_the_mean_at_O_eV": 0.18, "atoms_within_3.5_Å_xyz": "O 0.00 0.00 0.00; In 0.74 0.20 1.94; In 0.86 -1.87 -0.56; In -1.83 0.20 -1.27; In 1.52 1.38 -1.10; O 2.03 1.60 0.93; O -0.07 1.16 -2.49; O -0.95 -1.56 -2.11; O 1.52 -1.88 1.61; O 1.85 -0.84 -2.13; O -3.02 0.95 0.29; O -0.49 1.70 2.83; O -1.31 -1.56 2.70; O -0.46 -3.35 -0.01; O -0.60 3.39 0.13"}, "cell's_gap_eV": {"r²SCAN": 1.14, "HSE06": 2.22, "DD-PBE0": 3.01, "HISS": 3.12, "HSE06, relaxed": 2.33}, "calculated_static_permittivity_in_the_correction": 13.9, "charges": [{"charge": "+2", "starting_structures": "26, of which 1 went to another place or bonding", "film's_change": {"furthest_move": "Zn by 0.59 Å", "move_over_0.5_Å": "1 Zn", "bonds_broken": "1 Zn–O", "bonds_made": "2 In–O and 1 Zn–O"}, "atoms_within_3.5_Å_xyz": "In 0.67 0.06 2.19; In 0.98 -2.08 -0.58; O 1.81 1.38 0.89; In 1.66 1.42 -1.19; O -0.15 1.09 -2.23; In -2.08 0.20 -1.48; O -0.89 -1.52 -1.87; O 1.82 -0.78 -1.97; O 1.44 -1.84 1.55; O -2.91 0.88 0.31; O -1.19 -1.45 2.69; O -0.52 1.67 2.82; O -0.45 -3.39 0.03; O -0.63 3.39 0.10", "formation_energy_eV": {"r²SCAN": 3.21, "HSE06": 3.34, "DD-PBE0": 4.06, "HISS": 4.46, "HSE06, relaxed": 3.43}, "of_which_the_images'_correction_in_r²SCAN_eV": 0.43, "a_lower_form_one_hop_away": {"hop": "the vacancy moves", "barrier_in_r²SCAN_eV": 0.76, "formation_energy_eV": {"r²SCAN": 2.49, "HSE06": 2.6, "DD-PBE0": 3.32, "HISS": 3.69, "HSE06, relaxed": 2.7}}}, {"charge": "+1", "starting_structures": "5, of which 4 gave electrons to the conduction band", "trapped_electrons": {"of_the_highest_filled_level": "In with 4 O has 20% (and gains 0.37 e), In with 4 O has 15% (and gains 0.29 e)", "closest_of_those_metals": "In–In at 3.15 Å, against 3.26 in the perfect film"}, "film's_change": {"furthest_move": "O by 0.70 Å", "move_over_0.5_Å": "2 O", "bonds_broken": "2 In–O and 1 Zn–O", "bonds_made": "1 Zn–O"}, "trapped_electrons'_Kohn–Sham_level_eV": {"r²SCAN": -0.85, "HSE06": -1.43, "DD-PBE0": -2.16, "HISS": -2.04}, "formation_energy_eV": {"r²SCAN": 3.52, "HSE06": 3.53, "DD-PBE0": 3.91, "HISS": 4.39}, "of_which_the_images'_correction_in_r²SCAN_eV": 0.12}, {"charge": "0", "starting_structures": "33", "trapped_electrons": {"of_the_highest_filled_level": "In with 4 O has 19% (and gains 0.61 e), In with 4 O has 15% (and gains 0.49 e)", "closest_of_those_metals": "In–In at 2.85 Å, against 3.26 in the perfect film"}, "film's_change": {"furthest_move": "O by 0.91 Å", "move_over_0.5_Å": "2 O", "bonds_broken": "2 In–O and 1 Zn–O", "bonds_made": "1 In–O and 1 Zn–O"}, "atoms_within_3.5_Å_xyz": "In 0.80 -1.67 -0.42; In 0.85 0.04 1.86; In 1.70 1.44 -1.25; O -0.13 1.16 -2.29; O -0.93 -1.44 -1.94; In -2.07 0.29 -1.54; O 1.99 1.58 0.80; O 1.86 -0.69 -2.13; O -2.91 0.92 0.26; O -0.45 1.58 2.71; O -0.43 -3.31 0.05; O -0.63 3.39 0.06; O -1.34 -1.66 2.76", "trapped_electrons'_Kohn–Sham_level_eV": {"r²SCAN": -0.72, "HSE06": -1.31, "DD-PBE0": -2.04, "HISS": -1.85, "HSE06, relaxed": -1.43}, "formation_energy_eV": {"r²SCAN": 3.05, "HSE06": 2.75, "DD-PBE0": 2.78, "HISS": 3.15, "HSE06, relaxed": 2.76}}], "level_(+2/0)_from_the_conduction_edge_eV": {"r²SCAN": -0.08, "HSE06": -0.3, "DD-PBE0": -0.64, "HISS": -0.65, "HSE06, relaxed": -0.34}, "that_level_with_the_lower_forms_one_hop_away_eV": {"r²SCAN": 0.28, "HSE06": 0.07, "DD-PBE0": -0.27, "HISS": -0.27, "HSE06, relaxed": 0.03}, "stable_charge_at_the_conduction_edge,_before_any_hop": {"r²SCAN": "0", "HSE06": "0", "DD-PBE0": "0", "HISS": "0", "HSE06, relaxed": "0"}, "those_methods_agree_on_it": true, "levels_with_every_charge_at_the_chosen_site_eV": {"(+2/+1)": {"r²SCAN": 0.3, "HSE06": 0.19, "DD-PBE0": -0.14, "HISS": -0.07}, "(+1/0)": {"r²SCAN": -0.47, "HSE06": -0.78, "DD-PBE0": -1.13, "HISS": -1.23}}, "correlation_energy_U_there,_the_second_electron's_level_less_the_first's_eV": {"r²SCAN": -0.77, "HSE06": -0.96, "DD-PBE0": -0.98, "HISS": -1.17}, "notes": ["At charge +1, the program warns of unconfirmed_state in HSE06, DD-PBE0 and HISS.", "At charge +1, relaxing in HSE06 led to another structure, with a move of 0.7 Å, so that has no value.", "At charge +1, a start whose electron spread over a fifth to a quarter of the atoms lay 0.2 eV lower in the search. It was counted as the band's, though a hybrid may hold it.", "In r²SCAN, HSE06 and relaxed HSE06, the other charge is the stable one after that hop."], "note_on_the_runs": "A run of rough relaxations has up to four, with the time of all and the steps of the longest.", "run_times": ["rough r²SCAN relaxations of a search, in our DFT code, 29 runs (167 to 168 atoms): 47 to 950 s each on 8 vCPUs (AMD EPYC, Intel Xeon).", "relaxations with a learned potential, and not DFT, 2 runs (167 atoms): 9 to 10 s each on one shared H100.", "r²SCAN relaxation and single point, in our DFT code, 5 runs (167 to 168 atoms): 217 to 665 s each on 8 vCPUs (AMD EPYC).", "single points in HSE06, DD-PBE0, HISS, with the search for lower states, in our DFT code, 4 runs (167 to 168 atoms): 44 to 197 s each on one H200.", "HSE06 relaxation and single point, in our DFT code, 4 runs (167 to 168 atoms): 21 to 56 s each on one H200.", "rough r²SCAN relaxations of a search, in our DFT code, 2 runs (167 atoms): 269 to 730 s each on 4 vCPUs (AMD EPYC, Intel Xeon).", "the molecule O₂ in each method, in our DFT code (2 atoms): 46 s on one H200.", "r²SCAN force constants by finite differences, in our DFT code (168 atoms): 327 s on 8 vCPUs (AMD EPYC).", "single points in r²SCAN, HSE06, DD-PBE0, HISS, with the search for lower states, in our DFT code (168 atoms): 135 s on one H200.", "single points in HSE06, with the search for lower states, in our DFT code (168 atoms): 39 s on one H200."]}